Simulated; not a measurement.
{"formula": "K3Sc3NpS8", "space_group": "R-3m", "property": "refractive index and optical absorption", "method": {"name": "r²SCAN+rVV10 by independent particles, moved to HSE06's gap, without excitons, local fields, phonons or spin–orbit coupling", "program": "dft", "known_error": "We have no test on magnets, and in our tests on 54 other crystals with direct gaps over 1.2 eV, it missed the refractive index measured below the gap by 3% on average."}, "notes": ["Spin–orbit coupling, which is left out, splits a partly filled f shell, and may change the gap and this spectrum markedly.", "The onsets share the error of HSE06's gap. We have no test on such magnets, and in our tests on four magnetic dioxides of actinides HSE06 missed the measured gap by 0.3 eV on average.", "The remaining notes are on the crystal's structure and ground state.", "A partly filled 5f shell has several states in r²SCAN, and a calculation can end in one that is up to 0.1 eV per atom above the lowest, with another gap and another ranking of the magnetic orders.", "The ground state's moments on neptunium are the spins alone, without the orbital moments that spin–orbit coupling brings. The real moments on neptunium, and their order, may be quite different, or they may vanish.", "r²SCAN puts the filled 5f levels of neptunium too high and the empty ones too low, so the real gap may be much wider than r²SCAN's.", "r²SCAN+rVV10 can choose the wrong magnetic order, or give one to a crystal that really has none."], "caution": "Some of these results are doubtful; see the notes after them.", "values": {"refractive_index_at_long_wavelengths": 2.14, "electronic_permittivity": 4.59, "refractive_index_at_589_nm": 2.22, "refractive_index_at_589_nm_by_polarisation": {"across c": 2.29, "along c": 2.09}, "birefringence_at_long_wavelengths": 0.164, "birefringence_at_589_nm": 0.198, "abbe_number": 19, "onset_of_direct_absorption_at_1_per_μm_eV": 3.43, "onset_above_band_gap_eV": 0.59, "onset_of_direct_absorption_at_10_per_μm_eV": 4.18, "direct_absorption_at_589_nm_per_μm": 0, "efficiency_of_an_ideal_solar_cell_0.5_μm_thick_by_direct_absorption_percent": 1.6}, "structure": {"cell": {"a": 7.63, "c": 22.021}, "sites": [["K", "9d", 0.5, 0, 0.5], ["Sc", "9e", 0.5, 0, 0], ["Np", "3a", 0, 0, 0], ["S", "6c", 0, 0, 0.2694], ["S", "18h", 0.1617, 0.8383, 0.6011]], "relaxed_in": "r²SCAN+rVV10", "starting_structure": "a calculated one from the Alexandria database"}, "ground_state": {"method": "r²SCAN+rVV10", "program": "dft", "energy_above_hull_meV_per_atom": 23, "magnetic_order": "antiferromagnetic"}, "notes_on_the_results": {"notes": ["Every transition is moved up by 1.97 eV, which makes the least direct gap 3.01 eV, as in HSE06. The band gap in HSE06 is 2.84 eV, and without phonons nothing is absorbed between the two.", "The transition across r²SCAN+rVV10's least direct gap is forbidden or nearly so: its Kane energy 2|p|²/m is under 0.01 eV. The first transition at that point whose mean Kane energy is 1 eV or more lies 2.86 eV higher.", "Direct absorption that is under 1 per μm, but can still matter in a thick piece, begins at the least direct gap of 3.01 eV.", "Some polarisation reaches 1 per μm at 3.15 eV, and at 3.96 eV all of them do, a spread of 0.82 eV. By axis, it is first reached at 3.40 eV across c and 3.73 eV along c. In between, the strongest absorption falls back to 0.30 per μm, at 3.34 eV.", "Up to 10 eV, the mean ε₂, smoothed by 0.1 eV, has peaks of 6.7 at 5.5 eV, 6.7 at 7.4 eV and 5.7 at 8.4 eV.", "Sunlight (AM1.5G) offers 2.8 mA/cm² above the band gap of 2.84 eV, of which a film 500 nm thick on a mirror, with no reflection at its front, absorbs 0.7 by direct transitions. With only the radiative loss of a perfect absorber with that gap, a film's efficiency would be 1.6%. That is as uncertain as the absorption near the edge.", "The shift exceeds the gap that it corrects, so the strength of the absorption near the edge is uncertain. Where that absorption is strong, the index is uncertain too, even at long wavelengths. In a magnet one shift for all transitions is crude, and those within an ion's own shell, which colour many such crystals, are missing. With Np, spin–orbit coupling could lower the edge by anything from almost nothing to about 1.2 eV, and no value from this spectrum is corrected for that. If p, d or f levels of Np form a band edge, spin–orbit coupling mixes them, which can brighten a weak or forbidden transition, though not one that parity forbids, and can shrink the spread between polarisations. r²SCAN+rVV10 misplaces the f levels of Np, so the transitions from or to them are unreliable.", "The order of its spins splits polarisations that the given structure makes alike, so the spread of the onsets is unsure, and the birefringence may owe something to that order."]}, "run_times": {"this_property": ["HSE06 single point with band energies, 2 runs (30 atoms, 15 k-points, bands at 7 k-points, spin-polarised): 11 to 19 min each on 32 vCPUs (Intel Xeon).", "PBEsol+U single point, 2 runs (30 atoms, 4 k-points, spin-polarised): 26 to 38 s each on 4 vCPUs.", "PBEsol+U search for the lowest filling of the orbitals (30 atoms, 4 k-points, spin-polarised, light settings): 2.0 min on 4 vCPUs (Intel Xeon).", "r²SCAN+rVV10 single point with independent-particle optics, 2 runs (30 atoms, 64 k-points, spin-polarised): 2.6 min (1 k-point for the optics, 99 empty bands) and 47 min (189 empty bands, k·p interpolation between the k-points) on 16 vCPUs (Intel Xeon).", "Together these used 30 vCPU-hours."]}}